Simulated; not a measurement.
{"formula": "TlCrBr2F", "space_group": "P4/mmm", "property": "optical response and colour of a metal", "method": {"name": "r²SCAN+U+rVV10 (U = 1 eV on Cr)", "program": "dft", "known_error": "In our tests on 21 metals, its reflectance near 633 nm missed the measured one by 4 percentage points in the median, but by 19 to 28 in copper, TiN and AuAl₂, and in an earlier test by 38 in VN."}, "notes": ["The spectrum is that of independent particles, without local fields or spin–orbit coupling. The free electrons' damping isn't calculated, but taken as 0.1 eV. The transitions between bands are smeared by 0.1 eV, and their lifetimes, which would smooth peaks and dips, are left out.", "A reflectance is a flat surface's at normal incidence, and the colour is that of its mirror reflection in daylight. They and ε are means over polarisations. The film is free-standing and has that mean ε, and the sunlight is AM1.5G. The sphere is far smaller than the wavelength, and a value for a range is a mean over photon energy. The dip is the lowest clear local minimum from 390 to 750 nm, and its place is only rough.", "These are the figures of the magnetic order that is given, and can change much with that order. The plasma energy and colour can be far off if the moments are false.", "The remaining notes are on the crystal's structure and ground state.", "r²SCAN+U+rVV10 can choose the wrong magnetic order, or give one to a crystal that really has none."], "caution": "Some of these results are doubtful; see the notes after them.", "values": {"unscreened_plasma_energy_of_free_electrons_eV": null, "polarisation_of_plasmon_and_onset": "none, as they are those of the mean ε", "lowest_plasmon_eV": null, "interband_onset_eV": 1.65, "reflectance_percent": {"450 nm": 15, "550 nm": 13, "633 nm": 22, "650 nm": 21}, "permittivity_at_633_nm": {"ε1": 6.6, "ε2": 3.1}, "dip_in_reflectance": {"wavelength_nm": 520, "reflectance_percent": 11}, "interband_ε2": {"0.5 eV": 0.0, "0.75 eV": 0.0, "1 eV": 0.0, "1.25 eV": 0.04, "1.5 eV": 0.53, "2 eV": 3.6, "3 eV": 0.48, "5 eV": 5.6}, "colour_CIELAB": {"L*": 47, "a*": 16, "b*": 3, "C*": 16}, "sunlight_absorbed_by_an_opaque_piece_percent": 83, "daylight_through_a_10_nm_film_percent": 80, "width_of_hyperbolic_range_eV": 0.07, "absorption_of_a_small_sphere_in_water_um2_per_um3": {"400 to 700 nm": 4.1, "700 to 1350 nm": 0.62}, "mean_interband_ε2_from_800_to_2500_nm": 0.09}, "structure": {"cell": {"a": 5.475, "c": 3.914}, "sites": [["Tl", "1a", 0, 0, 0], ["Cr", "1d", 0.5, 0.5, 0.5], ["Br", "2e", 0, 0.5, 0.5], ["F", "1c", 0.5, 0.5, 0]], "relaxed_in": "r²SCAN+U+rVV10 (U = 1 eV on Cr)", "starting_structure": "a calculated one from the Alexandria database"}, "ground_state": {"method": "r²SCAN+U+rVV10", "program": "dft", "energy_above_hull_meV_per_atom": 10, "magnetic_order": "antiferromagnetic"}, "notes_on_the_results": {"notes": ["In this method it is a semimetal, whose few free carriers depend on how the Fermi level is smeared. Their plasma energy comes out about 0.9 eV (1.1 across c and 0.1 along c), which is too rough to count as a value, and the plasmon gets none either.", "Up to 8 eV, the mean ε₂ of the transitions between bands has local peaks of 4.0 at 2.0 eV, 7.9 at 5.3 eV and 5.1 at 7.2 eV. It first reaches 1 at 1.65 eV.", "At 633 nm, by axis, ε is 7.4 + 4.6i across c and 4.9 + 0.00i along c. Depending on the polarisation, it reflects 26% across c and 14% along c, a contrast of 12 points.", "Between 0.5 and 5 eV, a small sphere of it in water absorbs with its most prominent peak at 2.16 eV, where its cross-section for each volume is 12 μm² per μm³ and ε is 2.3 + 4.1i for the polarisation that absorbs most. By 5 eV that cross-section has risen further, to 20. The sphere's plasmon needs ε₁ near −3.5 and a small ε₂.", "From 0.3 eV, the lowest energy that is looked at, to 0.37 eV the crystal is hyperbolic: ε₁ is negative for one polarisation and positive for another, and in both larger in size than ε₂. The loss matters least at 0.30 eV, where ε is −6.0 + 3.9i across c and 4.5 + 0.02i along c. Its upper end is set by the negative ε₁, and just beyond it ε is −1.8 + 2.0i across c.", "The remaining notes are on the crystal's structure and ground state.", "The lowest calculated mixture of competing phases rests on the fitted energy of Cr, with which that metal's compounds are usually off by 0.1 eV for each of its atoms, and seldom by over 0.3. Alloys and other metal-rich compounds of Cr are left out in r²SCAN+U+rVV10, and one of them might lower the mixture.", "The Cr ions lie on a symmetry axis and, by a rough count from the net moment, may have their d level partly filled, and no run started from a Jahn–Teller distortion that alternates from ion to ion. So r²SCAN+U+rVV10 could have missed a gap that needs such a distortion, or an order of the orbitals or charges.", "The crystal comes out as a metal with its U, which suits insulators: a U favours moments, and an order of charges or orbitals that would open a gap can be missed."]}, "run_times": {"this_property": ["r²SCAN+U+rVV10 single point with independent-particle optics (10 atoms, 392 k-points, 196-point k-mesh for the optics, 125 bands, k·p interpolation between the k-points, spin-polarised): 51 s on 16 vCPUs (Intel Xeon)."]}}